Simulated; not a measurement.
{"molecule": "TiF4(OMe2)", "what": "The cross section and rate for the ionisation of (dimethyl ether)tetrafluorotitanium by electrons, with its polarisability, in the gas", "formula": "C2H6F4OTi", "ligands": {"OMe2": "dimethyl ether"}, "about": "Each species is calculated as one molecule in vacuum, in its lowest form found. Molecules are chosen to fill series, and some have never been made.", "series": ["The ions of MF4(OMe2), in the gas", "The ions of Ti(OMe2)X4, in the gas", "The ions of TiF4L (L neutral), in the gas"], "method": {"structure": "The lowest form found of the neutral, a singlet, from starts that the learned potential OrbMol-v2 proposed. It was relaxed in ωB97X-D3(BJ), in PySCF.", "cross_section": "The binary-encounter-Bethe (BEB) model of Kim and Rudd (Phys. Rev. A 50, 3954), a formula with no fitted constant, on the binding and kinetic energies of Hartree–Fock orbitals from PySCF 2.15.1. Those are in def2-TZVP. The level with the largest share (98%) of the orbital that ωB97X-D3(BJ)'s ion lacks is moved to ωB97M-V's vertical ionisation energy, as is any that lies above that, and the others keep Hartree–Fock's energies, which are often too deep. The rates depend strongly on those levels, so they're rougher than the peak. It's the total over all the ions that a collision gives, but leaves out excitation followed by autoionisation. Orbitals of like energies are listed together. Atoms beyond Ne have that basis uncontracted, and SBKJC core potentials, after Huo and Kim (Chem. Phys. Lett. 319, 576). Ionisation from those cores is left out.", "on_G₀W₀'s_levels": "The same sum, on ωB97X-D3(BJ)'s orbitals in that basis, with their binding energies from PySCF's G₀W₀ (density-fitted, by analytic continuation), and with no level moved. Each estimates a band of the photoelectron spectrum, without spin–orbit coupling, though beyond about 20 eV a real band often breaks up into satellites. Levels that DFT puts deeper than 40 eV only keep DFT's energies, and are marked so. A level's make-up is Löwdin's, in the free atoms' orbitals.", "dipole_and_polarisability": "ωB97M-V without its VV10 term, in PySCF, with all electrons in x2c-TZVPPall and diffuse functions. The polarisability is the electronic part alone, from the dipole in small static fields."}, "checks_against_measurements": ["On 1 measured peak cross section of a transition metal's compound, BEB on Hartree–Fock's levels is off by 0.30 Å² (2.0%), but that is too few to judge. BEB on G₀W₀'s levels is off by 9.7%.", "The rates, and the cross sections away from the peak, aren't checked.", "On 23 measured first photoelectron bands of transition metals' compounds (mostly closed shells), G₀W₀ is off by a mean of 0.25 eV (2.6%) and at most 0.7 eV, which passes the limit of 5% that was set beforehand. Their deeper levels aren't checked.", "On 16 measured polarisabilities (of hydrides, halides, three metallocenes and OsO4), ωB97M-V is off by a mean of 0.31 Å³ (3.6%), which passes the limit of 6% that was set beforehand, as do its trends. It had no case like this one, so this counts as unchecked."], "vertical_ionisation_energy_eV": {"ωB97M-V": 11.47, "PBE0-D3(BJ)": 11.29, "r²SCAN-D4": 11.04, "B2GP-PLYP-D3(BJ)": 11.57}, "Hartree–Fock_orbitals_[binding_eV,kinetic_eV,electrons]": [[13.4, 52.4, 2, "moved to the ionisation energy"], [15.0, 47.8, 2], [15.4, 36.1, 2], [16.1, 29.8, 2], [16.7, 85.2, 4], [17.2, 79.9, 4], [17.6, 81.8, 4], [18.0, 83.0, 2], [18.1, 71.3, 4], [18.7, 83.0, 6], [19.0, 52.0, 2], [19.5, 44.6, 2], [19.9, 44.3, 2], [25.1, 42.1, 2], [27.5, 40.8, 2], [39.1, 68.9, 2], [42.0, 107.5, 8], [55.4, 66.5, 6], [85.6, 37.8, 2], [307.8, 436.0, 4], [561.4, 794.4, 2], [715.1, 1013.4, 8]], "BEB_cross_section_Å²": {"12 eV": 0.0357, "15 eV": 0.252, "20 eV": 1.68, "30 eV": 5.8, "50 eV": 10.2, "70 eV": 12.0, "100 eV": 12.7, "200 eV": 11.5, "500 eV": 7.44, "1000 eV": 4.7}, "its_peak": {"eV": 106, "Å²": 12.8}, "BEB_rate_coefficient_for_Maxwellian_electrons_m³_per_s": {"kT = 2 eV": {"value": 5.1e-17, "with_the_methods'_highest_and_lowest_ionisation_energies": [4.9e-17, 6.1e-17]}, "kT = 3 eV": {"value": 6.7e-16, "with_the_methods'_highest_and_lowest_ionisation_energies": [6.5e-16, 7.3e-16]}, "kT = 5 eV": {"value": 7e-15, "with_the_methods'_highest_and_lowest_ionisation_energies": [6.9e-15, 7.3e-15]}, "kT = 10 eV": {"value": 5.5e-14, "with_the_methods'_highest_and_lowest_ionisation_energies": [5.4e-14, 5.6e-14]}}, "on_G₀W₀'s_levels": {"G₀W₀_levels_[binding_eV,kinetic_eV,electrons,make-up]": [[11.9, 57.5, 2, "63% O 2p, 21% H 1s"], [13.7, 58.3, 2, "38% O 2p, 21% C 2p"], [14.2, 69.8, 2, "64% F 2p, 20% C 2p"], [14.3, 88.3, 2, "98% F 2p"], [14.7, 69.0, 4, "66% F 2p"], [15.0, 61.6, 2, "56% F 2p, 25% C 2p"], [15.0, 80.2, 4, "90% F 2p"], [15.3, 56.8, 2, "49% F 2p, 30% C 2p"], [15.7, 78.1, 6, "80% F 2p"], [16.1, 85.1, 6, "81% F 2p"], [17.6, 37.6, 2, "41% C 2p, 29% O 2p"], [17.6, 45.4, 2, "38% C 2p, 34% O 2p"], [18.0, 40.5, 2, "36% C 2p, 33% O 2p"], [22.5, 43.3, 2, "35% H 1s, 34% C 2s"], [24.7, 42.4, 2, "47% C 2s, 27% H 1s"], [33.3, 69.5, 2, "61% O 2s"], [35.8, 109.1, 8, "90% F 2s"], [47.2, 65.2, 6, "95% Ti 3p", "DFT's"], [72.3, 37.1, 2, "98% Ti 3s", "DFT's"], [281.6, 435.6, 4, "99% C 1s", "DFT's"], [524.9, 793.8, 2, "100% O 1s", "DFT's"], [673.5, 1012.9, 8, "100% F 1s", "DFT's"]], "BEB_cross_section_Å²": {"12 eV": 0.00506, "15 eV": 0.321, "20 eV": 2.89, "30 eV": 7.66, "50 eV": 12.6, "70 eV": 14.5, "100 eV": 15.2, "200 eV": 13.4, "500 eV": 8.62, "1000 eV": 5.43}, "its_peak": {"eV": 102, "Å²": 15.2}, "BEB_rate_coefficient_for_Maxwellian_electrons_m³_per_s": {"kT = 2 eV": 7.2e-17, "kT = 3 eV": 1e-15, "kT = 5 eV": 1e-14, "kT = 10 eV": 7.3e-14}, "agreement": "Its first level, at 11.91 eV, is 4% above ωB97M-V's vertical ionisation energy. Its peak is 19% above that on Hartree–Fock's levels, and its rate at kT = 3 eV is 51% above theirs."}, "in_ωB97M-V": {"dipole_moment_D": 4.89, "mean_polarisability_Å³": 9.73}, "atoms_in_ωB97X-D3(BJ)_Å": "Ti 0.000 0.000 0.000; F 1.256 -0.064 -1.243; F -0.104 -1.715 0.363; F 0.485 0.581 1.595; F -1.655 0.259 -0.556; C -0.304 2.607 -1.768; O 0.143 2.209 -0.469; C 1.374 2.844 -0.109; H -0.417 3.703 -1.797; H 0.419 2.285 -2.535; H -1.276 2.130 -1.940; H 1.247 3.938 -0.149; H 2.177 2.535 -0.798; H 1.615 2.537 0.915", "run_times": ["ωB97X-D3(BJ) relaxations of a neutral species, with its vibrations, and its single points in four functionals and with spin–orbit coupling, and its ions at that structure, its Hartree–Fock orbitals and its dipole in small fields, in PySCF (14 atoms): 810 s on 8 vCPUs (AMD EPYC).", "ωB97X-D3(BJ) single points of a neutral and its cation, with the neutral's Hartree–Fock orbitals and G0W0 levels, in PySCF (14 atoms): 104 s on 8 vCPUs (AMD EPYC)."]}